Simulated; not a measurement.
{"formula": "SrMg2V2O8", "space_group": "I4_1cd", "property": "surface energy and band edges", "of": {"face": "(1 1 0)", "termination": "half a plane of O, with O (out of MgV2O4) at 0.24 Å, MgV2O3 (out of MgV2O4) at 1.63 Å, half a plane of O at 1.79 Å and O at 2.86 Å beneath it as cut"}, "method": {"name": "r²SCAN on a slab, with HSE06 for the band edges that are marked so", "program": "dft", "known_error": "In our tests on ten faces, ionisation energies were on average 0.4 eV off in HSE06 and 0.8 in r²SCAN, and up to 1.1 and 1.7 too low (MgO), and seven faces' affinities 0.3 and 0.4 eV off on average, and up to 0.9 and 1.2; the surface energy is untested."}, "notes": ["The band edges are the crystal's own, and leave out the face's states in the gap.", "The cut isn't flat, but goes round some atoms.", "The slab is bare and stoichiometric. A learned potential (PET-OMat) chose its cut and starting positions, from which r²SCAN relaxed it, with its middle held. A reconstruction may have been missed.", "The remaining notes are on the crystal's structure and ground state.", "In our tests on thirteen oxides of pentavalent V, the gap in r²SCAN was from 13% narrower than the measured one to 30% wider, and more often wider."], "caution": "Some of these results are doubtful; see the notes after them.", "structure": {"cell": {"a": 12.23, "c": 8.446}, "sites": [["Sr", "8a", 0, 0, 0], ["Mg", "16b", 0.1662, 0.1688, 0.2825], ["V", "16b", 0.0807, 0.2604, 0.9129], ["O", "16b", 0.001, 0.1723, 0.3165], ["O", "16b", 0.0024, 0.3538, 0.5032], ["O", "16b", 0.157, 0.1821, 0.043], ["O", "16b", 0.16, 0.3305, 0.7763]], "relaxed_in": "r²SCAN", "starting_structure": "a calculated one from the Materials Cloud three-dimensional crystals database, as copied in the data set Massive Atomic Diversity", "slab": {"atoms": 156, "thickness_A": 25.9, "surface_cell": {"a": 8.45, "b": 9.62, "gamma": 64.0}}}, "values": {"surface_energy_J_per_m2": 1.28, "ionisation_energy_eV": 9.04, "electron_affinity_eV": 5.05, "ionisation_energy_hse06_eV": 9.8, "electron_affinity_hse06_eV": 4.57, "gap_at_face_eV": 2.39, "filled_surface_states_above_valence_top_eV": 1.61, "tensile_surface_stress_averaged_over_directions_N_per_m": 0.2, "outer_atoms_move_out_from_slab_middle_A": {"O": -0.16}}, "ground_state": {"method": "r²SCAN", "program": "dft", "energy_above_hull_meV_per_atom": 0, "magnetic_order": "none"}, "notes_on_the_results": {"notes": ["The cut breaks 13.7 Sr–O (2.62 to 2.96 Å) and 11.0 Mg–O (2.04 to 2.06 Å) bonds per nm², besides 2.7 Sr–O (3.40 Å) contacts, for the two new faces together.", "Another cut of this face, which the learned potential puts about as low or lower, wasn't calculated to the end or failed a check."]}, "run_times": {"this_property": ["The learned potential PET-OMat, first guess at the structure, which DFT may not use (52 atoms): 12 s on 4 vCPUs (Intel Xeon).", "The learned potential PET-OMat, screening and relaxations of candidate slabs, 8 runs: from 8 s (at most 128 atoms) to 13 min (at most 200 atoms, 5 faces) on 16 vCPUs, summing to 39 min.", "r²SCAN single point, 15 runs: from 38 s (104 atoms, 4 k-points, cell with vacuum) to 22 min (156 atoms, 36 k-points, cell with vacuum) on 16 vCPUs (Intel Xeon), summing to 95 min.", "r²SCAN single point (52 atoms, 24 k-points): 63 s on 4 vCPUs (Intel Xeon).", "r²SCAN single point, 2 runs (260 atoms, 24 k-points, cell with vacuum): 14 to 19 min each on 32 vCPUs (Intel Xeon).", "r²SCAN single point, 2 runs (52 atoms): 35 s (3×3×3 k-mesh) and 67 s (36 k-points) on 4 vCPUs (Intel Xeon 6975P-C).", "r²SCAN single point (52 atoms, 42 k-points): 30 s on 16 vCPUs (AMD EPYC).", "r²SCAN relaxation in a fixed cell, 2 runs (4 k-points, cell with vacuum): 1.9 min (104 atoms, 7 steps) and 2.4 min (156 atoms, 5 steps) on 16 vCPUs (Intel Xeon).", "r²SCAN single point with band energies (156 atoms, 9 k-points, bands at 17 k-points, cell with vacuum): 4.9 min on 16 vCPUs (Intel Xeon).", "r²SCAN single point with band energies (52 atoms, 3×3×3 k-mesh, bands at 1 k-point): 69 s on 4 vCPUs (Intel Xeon).", "HSE06 single point with band energies (52 atoms, 3×3×3 k-mesh, bands at 2 k-points): 1.9 min on 32 vCPUs (AMD EPYC).", "HSE06 single point (104 atoms, 4 k-points, cell with vacuum): 4.8 min on 16 vCPUs (Intel Xeon).", "Together these used 58 vCPU-hours.", "These runs were for 6 cuts of its faces together."]}}